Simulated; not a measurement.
{"formula": "Ba3TiS5", "space_group": "I4/mcm", "property": "point defect", "of": {"defect": "interstitial Ba"}, "method": {"name": "HSE06 supercell at one k-point, with the atoms held where r²SCAN+rVV10 left them after a search in PBEsol, and corrected for its size, with a higher spin's energy counted from its closed shell's by a second code", "program": "VASP 6.6.1, with our DFT code for the band gap and the permittivities, our DFT code for the energy of a higher spin against its closed shell, and pydefect 0.10.1 for the correction", "known_error": "This sort of defect wasn't checked systematically, but donors' levels deeper than 0.1 eV were 0.3 eV from measured ones on average, and anion vacancies' 0.5 eV. None of those checks against measurement had a state whose energy was counted from its closed shell's by a second code, as one is here."}, "notes": ["Charges from +2 to 0 were calculated, in a supercell of 72 atoms whose images lie 11.9 Å apart. There, at one mean-value k-point, away from Γ, VASP relaxed seven defect structures with PBEsol, and then, with r²SCAN+rVV10, the best at each charge that the defect held. A relaxation stops, often at its first step in the second functional, once it is predicted to gain under 4 meV more in the first or 8 meV in the second, and that gain is counted. One that runs out of steps may have up to 50 meV left. The size correction (after Kumagai and Oba) uses a static permittivity of 14 to 24 by axis.", "The remaining notes are on the crystal's structure and ground state.", "The gap in r²SCAN+rVV10 is typically 20 to 30% too narrow, by our tests."], "caution": "Some of these results are doubtful; see the notes after them.", "values": {"host_band_gap_eV": 2.21, "stable_charges": [2, 1, 0], "further_charges_may_be_stable": true, "transition_levels": [{"charges": "+2/+1", "above_valence_band_eV": 1.55, "below_conduction_band_eV": 0.65}, {"charges": "+1/0", "above_valence_band_eV": null, "below_conduction_band_eV": null}]}, "structure": {"cell": {"a": 8.421, "c": 13.869}, "sites": [["Ba", "4a", 0, 0, 0.25], ["Ba", "8h", 0.1612, 0.6612, 0], ["Ti", "4b", 0, 0.5, 0.25], ["S", "4c", 0, 0, 0], ["S", "16l", 0.1492, 0.6492, 0.3478]], "relaxed_in": "r²SCAN+rVV10", "starting_structure": "a measured one from the Crystallography Open Database"}, "ground_state": {"method": "r²SCAN+rVV10", "program": "our DFT code", "energy_above_hull_meV_per_atom": 0, "magnetic_order": "none"}, "notes_on_the_results": {"notes": ["VASP then ran HSE06 on four of the defect's structures and on the perfect cell, with the atoms held. Those are the states that were stable in r²SCAN or might become so, and the hybrid hasn't tested any other charge. The valence-band top is the perfect cell's highest level, moved by r²SCAN's step from its k-point to the true top, and the gap of 2.2 eV is HSE06's by our DFT code.", "A carrier that is widely spread in r²SCAN isn't shown to be localised in the hybrid. In so small a cell its exchange with itself and the size correction then make its level too deep, so that isn't settled.", "As the Fermi level rises through the gap, the defect's charge goes from +2 to +1, then 0. (+2/+1) lies 1.55 eV above the valence-band top and 0.65 eV below the conduction-band bottom. (+1/0) isn't settled, and came out 1.94 eV above the valence-band top and 0.27 eV below the conduction-band bottom. No negative state was found to be stable in the gap.", "Counting from the valence-band top, the study from r²SCAN+rVV10's energies, in the same gap, has (+2/+1) at 1.59 eV; (+1/0) not settled. That study's energy at a charge of +1 isn't plain r²SCAN's, whose self-interaction tends to spread a carrier. The trapped electron's energy is taken from its orbital, as calculated in the same structure without that carrier.", "At a charge of +2, it has 5 S at 2.79 to 3.34 Å and 1 Ba at 3.02 Å, and one Ba atom has moved 1.5 Å away from it. At a charge of +1, with one unpaired electron and 86% of the atoms' spin on one Ti, it has 5 S at 2.85 to 3.43 Å and 1 Ba at 3.06 Å, and one Ba atom has moved 1.6 Å away from it. At a charge of 0, with two unpaired electrons and 69% of the atoms' spin on two Ti, it has 4 S at 2.82 to 3.21 Å and 1 Ba at 3.11 Å, and one Ba atom has moved 1.6 Å away from it.", "Where a closed shell's last filled and first empty orbitals lay close in energy and were at least partly localised, our DFT code relaxed it in r²SCAN+rVV10 both without spin and as a triplet. For the charge of 0, where they lay 0.08 eV apart, the triplet was then relaxed in VASP too, and there it lies 0.35 eV lower than the closed shell once the spread carriers have moved with the band edges (0.09 eV lower before), and so takes its place. Our DFT code then ran HSE06 on both spins, each held at its own structure in r²SCAN+rVV10. The higher spin's energy is VASP's for the closed shell plus our DFT code's difference, and its atoms' spins are our DFT code's, by Hirshfeld's partition. In HSE06 the triplet at 0 is 0.49 eV lower than the closed shell, and takes its place. No state with opposed spins and no net moment was sought.", "At a charge of 0, HSE06 leaves a force of 1.1 eV/Å, net of any in the perfect cell, on an atom, so that state might gain up to some tenths of an eV by relaxing. With self-interaction taken out, the study in r²SCAN traps an electron 0.62 eV from the conduction-band bottom, at a charge of +1. Methods can differ by half an eV or more on such a carrier, even on one structure.", "No run was made at a negative charge, since the search stops where PBEsol shows no level of the defect's own for more electrons, so such a state isn't ruled out.", "Each charge's spin was chosen at a k-point that splits degenerate levels, and in PBEsol unless another came close there or a triplet was run as above, so a higher one may be the true one. Only its likeliest places were calculated, so a lower one may have been missed. Only the nearest neighbours are listed, so longer bonds may be left out."]}, "run_times": {"this_property": ["Our DFT code, r²SCAN single point, 2 runs (18 atoms): 11 s (3×3×3 k-mesh) and 15 s (75 k-points) on 4 vCPUs (AMD EPYC).", "Our DFT code, r²SCAN single point with band energies (18 atoms, 3×3×3 k-mesh, bands at 38 k-points): 11 s on 16 vCPUs (AMD EPYC).", "Our DFT code, r²SCAN single point with band energies, 2 runs (18 atoms): 17 s (75 k-points, bands at 4 k-points) and 19 s (3×3×3 k-mesh, bands at 17 k-points) on 4 vCPUs (AMD EPYC).", "Our DFT code, HSE06 single point with band energies (18 atoms, 3×3×3 k-mesh, bands at 3 k-points): 1.9 min on 16 vCPUs (AMD EPYC).", "Our DFT code, r²SCAN DFPT Γ-point phonons, permittivity and Born charges with their ground state (18 atoms, 32 k-points, further k-points of its own for the field's response): 56 s on 16 vCPUs (AMD EPYC).", "pydefect, finite-size charge corrections, 17 runs: 2 to 7 s each on 4 vCPUs (AMD EPYC), summing to 62 s.", "Our DFT code, r²SCAN+rVV10 relaxation of a supercell's atoms, to compare its spins, 2 runs (73 atoms, 1 k-point): 2.1 min (3 steps) and 7.8 min (spin-polarised, 6 steps) on 4 vCPUs (Intel Xeon).", "Our DFT code, HSE06 single point of a supercell, to compare its spins, 2 runs (73 atoms, 1 k-point): 2.5 min and 26 min (spin-polarised) on 4 vCPUs (Intel Xeon).", "Its runs, timed or not, include those on the perfect crystal, and the semilocal search for the defect's structures."]}}